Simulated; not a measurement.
{"formula": "Ba3NF3", "space_group": "P2_1/m", "property": "point defect", "of": {"defect": "S on F's site", "site": ["F", "2e", 0.6478, 0.25, 0.6053]}, "method": {"name": "r²SCAN supercell at one k-point, searched from several starting structures in PBEsol, relaxed in VASP, given its energies by single points in our DFT code, corrected for its size, and set against HSE06's band edges", "program": "VASP 6.6.1 for the supercells' structures, with our DFT code for their energies, our DFT code for the band edges and the permittivity, and pydefect 0.10.1 for the correction", "known_error": "Twenty-four acceptors' levels were 0.26 eV from measured ones on average, and mostly too deep, and localised holes were up to 0.8 eV too deep; formation energies were 0.5 eV off for Schottky and Frenkel pairs, nearly all in halides, and a like calculation of neutral oxygen vacancies was 0.8 eV off. All those tests but the oxygen vacancies' had VASP's energies for the supercells, and not our DFT code's. The cells weren't relaxed again in our DFT code, which would usually change the energies only slightly. A capture's relaxation and emission peak are more sensitive to that."}, "notes": ["Only the nearest neighbours are listed, so longer bonds may be left out.", "The remaining notes are on the crystal's structure and ground state.", "The gap in r²SCAN is typically 20 to 30% too narrow, by our tests."], "caution": "Some of these results are doubtful; see the notes after them.", "values": {"host_band_gap_eV": 2.27, "stable_charges": [0, -1], "further_charges_may_be_stable": true, "transition_levels": [{"charges": "0/-1", "above_valence_band_eV": 0.74, "below_conduction_band_eV": 1.54, "kind": "hole localised at the defect"}], "formation_energy_with_fermi_level_at_valence_band_top_eV": {"0": 1.55, "-1": 2.29}, "formation_energy_with_fermi_level_in_mid_gap_eV": 1.15, "growth_for_these_energies": {"chemical_potentials_from_elements_at_0_K_eV": {"S": -4.35, "F": -6.02}, "in_equilibrium_with": ["the phases into which the crystal would decompose, in its place", "solid BaF₂ from the Materials Project", "solid Ba₂NF from the Materials Project", "solid Ba₁₂N₇ from our own calculations", "solid BaS from the Materials Project"]}, "unpaired_electrons": {"0": 1, "-1": 0}, "capture_of_a_carrier": {"charge_before": 0, "captures": "electron", "zero_phonon_line_eV": 1.54, "relaxation_energy_eV": 0.68, "mean_phonon_energy_meV": 28, "huang_rhys_factor": 24.5, "classical_barrier_to_nonradiative_capture_eV": 0.27, "emission_peak_if_radiative_eV": 0.86, "emission_width_at_300_K_eV": 0.46}}, "structure": {"cell": {"a": 7.602, "b": 4.052, "c": 10.602, "beta": 102.14}, "sites": [["Ba", "2e", 0.0831, 0.25, 0.3677], ["Ba", "2e", 0.2247, 0.25, 0.9244], ["Ba", "2e", 0.5933, 0.25, 0.3453], ["N", "2e", 0.1675, 0.25, 0.657], ["F", "2e", 0.0103, 0.25, 0.108], ["F", "2e", 0.5544, 0.25, 0.0977], ["F", "2e", 0.6478, 0.25, 0.6053]], "relaxed_in": "r²SCAN", "starting_structure": "a calculated one from the Alexandria database"}, "ground_state": {"method": "r²SCAN", "program": "our DFT code", "energy_above_hull_meV_per_atom": 41, "magnetic_order": "none"}, "notes_on_the_results": {"notes": ["Charges from +1 to −1 were calculated, in a supercell of 56 atoms whose images lie 11.1 Å apart. There, at one mean-value k-point, away from Γ, VASP relaxed ten defect structures with PBEsol, and then, with r²SCAN, the best at each charge that the defect held. A relaxation stops, often at its first step in the second functional, once it is predicted to gain under 4 meV more in the first or 8 meV in the second, and that gain is counted. One that runs out of steps may have up to 50 meV left. The size correction (after Kumagai and Oba) uses a static permittivity of 14 to 37 by axis. Of three sites it is on the one that is lowest at a charge of −1, by 0.31 and 0.60 eV in PBEsol. Its other charges were started only there, and on another site its levels may differ.", "Aligned by the mean electrostatic potential, HSE06's valence-band top lies 0.49 eV below r²SCAN's, and its conduction-band bottom 0.25 eV above r²SCAN's, whose gap is 1.53 eV with the supercell's settings. Unless it is said below, a deep level stays put while those edges move, so its depth changes by that edge's shift.", "The formation energies and levels are from single points in our DFT code with r²SCAN, at the same k-point, on the structures that VASP relaxed: the perfect cell's and the defect's at a charge of −1, and also as the trapped hole distorts it. The elements' energies are our DFT code's too, as the chemical potentials are. The structures, the spins, the orbitals that decide which states count and the relaxation that follows a capture are VASP's. So are r²SCAN's own gap and band edges above, and the energy by which the perfect crystal traps a carrier, which therefore compares only roughly with the energies here.", "At the level (0/−1) the hole is localised on a single N (one with 6 Ba neighbours). Its energy is taken from the orbital that it empties, in the distorted cell with that orbital filled, since r²SCAN would spread it out, and moves with the valence-band top from r²SCAN to HSE06. It isn't known whether the defect can turn positive, since no starting structure put a second hole into the first one's distortion.", "At a charge of −1, it has 7 Ba at 3.16 to 3.86 Å and 5 F at 3.25 to 3.81 Å, where F had 5 Ba at 2.70 to 2.85 Å (of which 1 Ba is now 4.41 Å away), and lies 1.7 Å off the site. At a charge of 0 the defect has the localised hole. 60% of its orbital is on one N, with 21% in all on two Ba nearby. The N's 6 bonds to Ba, of 2.70 to 3.12 Å, change by between −0.06 and +0.24 Å.", "By these energies the crystal can't form from F₂ and N₂ at 1000 K and 1 bar (−1.09 eV for F and −1.03 eV for N), so, of the growths that its competing phases allow, the one that needs the least of those gases is taken, whether or not it is the best. These energies put the crystal 41 meV per atom above its competing phases of other formulas, so it is taken as level with them, which narrows the chemical potentials' range or fixes them.", "At a charge of 0 the defect can capture an electron from the conduction-band bottom, which frees 1.54 eV. The atoms then move, by 3.5 amu^½ Å in mass-weighted distance, and give 0.68 eV to phonons, so the emission peaks at 0.86 eV. Of that relaxation, 0.41 eV is the correction for the cell's size, mostly for the ions' polarisation beyond it. The motion and its forces are only those within the cell. By the forces that set off that motion, the phonons' mean energy is 28 meV, and so the Huang–Rhys factor is 25. That makes the band 0.32 eV wide at half its height in the cold, and 0.46 eV at 300 K. The two states' parabolas cross 0.27 eV up, which is the classical barrier to capture without light. Any error in HSE06's gap passes into these energies. Stiff modes rule the phonons' mean energy, so the Huang–Rhys factor is a lower bound. In our tests in GaN, this method's emission peaks were 0.15 to 0.9 eV too low.", "By this method a hole also traps itself in the perfect crystal, by 0.48 eV, so no more than the rest of its depth binds it to the defect.", "The supercell's shape and volume were held, and the strain around this S reaches its images, so the formation energies may be too high or too low."]}, "run_times": {"this_property": ["Our DFT code, r²SCAN single point (14 atoms, 30 k-points): 10 s on 4 vCPUs (Intel Xeon).", "Our DFT code, HSE06 single point with band energies (14 atoms, 30 k-points, bands at 5 k-points): 84 s on 16 vCPUs (AMD EPYC).", "Our DFT code, r²SCAN single point with band energies (14 atoms, 70 k-points, bands at 4 k-points): 17 s on 4 vCPUs (Intel Xeon).", "Our DFT code, r²SCAN DFPT Γ-point phonons, permittivity and Born charges with their ground state (14 atoms, 48 k-points, further k-points of its own for the field's response): 52 s on 16 vCPUs (AMD EPYC).", "pydefect, finite-size charge corrections, 13 runs: 2 to 4 s each on 4 vCPUs (AMD EPYC), summing to 35 s.", "Our DFT code, r²SCAN single point, 3 runs (56 atoms, 1 k-point): from 28 s (charged cell) to 38 s on 4 vCPUs (Intel Xeon), summing to 95 s.", "Our DFT code, r²SCAN single point with band energies (14 atoms, 70 k-points, bands at 14 k-points): 19 s on 4 vCPUs (Intel Xeon).", "Its runs, timed or not, include those on the perfect crystal, and any on an element, but not those behind its hull of competing phases."]}}